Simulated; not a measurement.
{"material": "amorphous Ge₃₁As₁₄Se₅₅", "nominal_atomic_percent": {"As": 14.0, "Ge": 31.0, "Se": 55.0}, "how_its_cells_were_made": "A learned potential (a NEP) cooled 6 melts of about 100 atoms (starting temperature 1200 K) at 0.7 K/ps, under 0.3 GPa, and another, PET-MAD, annealed them. VASP, in r²SCAN+rVV10 without spin, then relaxed each glass's atoms and volume at 0 K. The melts were cooled under a load, which was chosen to bring six trial glasses near their measured densities. So fast a quench leaves more disorder than a real glass has, and the composition may really crystallise or unmix.", "cell": "Number 3 of 6. One cell's values scatter about the glass's.", "atoms_in_the_cell": {"As": 14, "Ge": 31, "Se": 55}, "structure": {"method": "A learned potential's quench, last relaxed in r²SCAN+rVV10 by our DFT code.", "cubic_cell_side_angstrom": 14.127, "positions_angstrom": {"As": [[4.71, 13.33, 9.36], [12.4, 5.99, 7.4], [10.29, 0.81, 5.59], [13.98, 4.91, 8.96], [6.28, 0.27, 12.92], [1.55, 2.1, 9.88], [13.84, 2.43, 11.65], [12.11, 4.19, 5.77], [10.99, 2.53, 7.24], [8.87, 0.75, 9.37], [2.19, 8.13, 11.67], [0.66, 4.34, 12.89], [9.93, 5.32, 5.33], [9.04, 4.09, 7.32]], "Ge": [[7.14, 12.79, 6.46], [9.64, 10.08, 7.78], [11.86, 9.08, 10.4], [12.38, 13.37, 2.92], [0.79, 12.03, 11.07], [6.34, 4.94, 4.74], [8.53, 13.01, 2.57], [2.52, 7.54, 2.87], [0.14, 10.36, 3.21], [2.04, 13.69, 2.72], [8.55, 2.08, 4.37], [3.69, 2.51, 12.14], [3.63, 11.15, 13.54], [6.53, 6.94, 11.99], [10.68, 12.26, 10.57], [5.19, 12.93, 0.47], [5.23, 6.32, 1.09], [3.14, 10.39, 5.59], [0.69, 7.97, 9.75], [8.66, 7.75, 0.6], [7.82, 8.86, 5.3], [4.77, 7.28, 6.94], [13.93, 5.46, 2.04], [11.53, 8.22, 1.69], [4.19, 0.16, 11.56], [10.55, 1.63, 11.0], [3.18, 13.85, 6.28], [7.7, 3.23, 12.01], [2.57, 12.0, 9.27], [2.96, 5.32, 3.79], [4.12, 9.12, 10.47]], "Se": [[9.43, 2.06, 13.07], [5.14, 10.99, 11.51], [8.7, 11.97, 4.68], [4.2, 1.11, 7.9], [0.61, 2.89, 7.86], [0.89, 4.19, 3.75], [13.01, 4.04, 0.38], [10.78, 7.13, 13.83], [1.36, 12.8, 7.38], [13.55, 9.82, 8.86], [9.46, 4.01, 3.36], [3.98, 4.95, 5.9], [10.33, 8.9, 5.93], [1.3, 6.88, 0.92], [7.24, 8.88, 13.2], [3.23, 9.83, 8.36], [11.97, 3.51, 10.58], [9.45, 9.14, 2.36], [7.1, 2.25, 9.9], [12.2, 6.59, 3.27], [5.75, 7.49, 9.82], [2.38, 13.22, 12.76], [4.66, 5.87, 12.96], [0.96, 10.0, 12.46], [7.51, 5.92, 1.56], [1.88, 0.91, 4.68], [13.21, 9.85, 1.15], [12.99, 11.76, 4.59], [2.33, 11.3, 2.82], [10.65, 12.67, 1.44], [1.57, 6.46, 8.15], [5.82, 2.64, 13.5], [9.57, 8.85, 9.8], [0.97, 8.51, 4.47], [11.51, 10.68, 12.13], [4.32, 8.47, 1.58], [7.75, 1.08, 2.35], [0.04, 13.97, 1.42], [7.27, 10.41, 7.44], [7.01, 11.63, 1.37], [4.82, 12.39, 5.29], [12.93, 7.05, 11.02], [6.7, 2.63, 5.71], [12.04, 1.31, 4.02], [10.31, 5.69, 8.59], [4.73, 8.67, 4.93], [3.07, 3.98, 10.41], [8.4, 12.9, 10.73], [4.39, 4.38, 2.16], [8.4, 5.49, 11.73], [12.12, 14.01, 11.27], [2.14, 2.69, 13.91], [7.16, 6.64, 6.62], [11.04, 11.99, 8.21], [4.12, 0.4, 1.96]]}}, "density": {"method": "The volume that VASP's r²SCAN+rVV10 gave after the learned potential's quench.", "known_error": "It was about 4% under the measured density in 32 chalcogenide glasses and films.", "g_per_cm3": 4.5}, "thermal_conductivity": {"method": "Calculated by the harmonic theory of Allen and Feldman, in r²SCAN+rVV10 without spin, by our plane-wave PAW DFT code. That relaxed the cell's atoms again at its volume, to 0.003 eV/Å, and found its force constants by perturbation theory, at 300 eV and Γ. They were interpolated to 4×4×4 wavevectors, with the long-ranged forces of the Born charges. A mode's diffusivity sums its couplings to the others by the heat flux, and we gave that sum's delta function a Gaussian's standard deviation of 0.42 meV, which is four spacings of the lower half of the modes. The modes have Bose–Einstein statistics, and the structure is frozen at every temperature. Anharmonicity, the long free paths of sound waves, any electrons' heat and a film's interfaces are left out.", "known_error": "It usually reads low, and it failed its check on changes. For about 35 chalcogenide glasses and films at room temperature, it gave a median of about 0.75 of the measured value, and 0.6 to 1.15 for eight in ten. Most bulk selenides read about 0.7, as did Ge₂Sb₂Te₅, the best-measured film, while one laboratory's films and two Te-rich glasses mostly read high. It followed the changes among bulk Ge–Ga–Se glasses, but among like tellurides it did worse than assuming none. Other temperatures are unchecked, and many such glasses soften or crystallise below 600 K.", "at_300_k_w_per_m_k": 0.17, "along_x_y_and_z_at_300_k_w_per_m_k": [0.205, 0.169, 0.136], "by_temperature_w_per_m_k": {"100 K": 0.15, "150 K": 0.161, "200 K": 0.166, "250 K": 0.168, "300 K": 0.17, "400 K": 0.171, "500 K": 0.172, "600 K": 0.173}}, "dielectric_response": {"method": "Perturbation theory in r²SCAN+rVV10 by our DFT code, on one shifted k-point, with the ions' part from the harmonic modes at Γ. One soft mode can dominate that part in a cell.", "known_error": "These weren't checked against measurements, and defect levels in a quenched cell's gap can inflate them. In 99 chalcogenide cells the electronic constant was a median 6% above that of a method in VASP, and the static one 9%.", "electronic_dielectric_constant": 8.05, "static_dielectric_constant": 11.8, "mean_born_charges_e": {"As": 0.55, "Ge": 2.29, "Se": -1.43}}, "run_times": ["r²SCAN+rVV10 relaxation, perturbation theory with a field and Allen–Feldman sums in our DFT code (100 atoms): 876 s on 16 vCPUs (AMD EPYC)."]}